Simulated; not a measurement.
{"formula": "Ru2HfAl", "space_group": "Fm-3m", "property": "orbital make-up of the electronic states", "method": {"name": "r²SCAN, with Löwdin's projections of the states", "program": "our DFT code", "known_error": "In our tests on 61 crystals, our DFT code and VASP agreed within 0.05 eV on a centre and 1 point on a share nine times in ten, but another choice of orbitals often changes a share by 10 to 60% of itself, and typically moves a centre by 0.1 eV, or by 0.3 for an early metal's d and 0.7 for a metal's p."}, "notes": ["Our DFT code projects the states on free atoms' orbitals, made orthogonal by Löwdin's method, and our own script averages over energy, so counts and shares are approximate.", "A shell's centre is the mean energy of the middle 80% of its filled states, over all its element's atoms, and its marks are the means around their 10% and 90% points. Its count includes its share of the bonds, so a formally empty shell has one too.", "Energies are from the Fermi level, and states are counted down to −12 eV, or −17 for Hf 5d and Al 3p. A shell may have gaps between its marks, so its centre is a mean and needn't be a level. Weight in a distant band can pull a mark far out, and the centre too.", "Densities of states are of both spins, and are converged to about 5%, except beside narrow peaks and in dips. Those at the Fermi level are averaged over about 0.1 eV, so beside a steep edge they take in its tail.", "The rest of the states lies in shells that aren't named, such as most elements' outer s, or in no orbital, as between the atoms. Most metals' empty p shells aren't projected on, so their neighbours' counts and shares take in part of that weight.", "These states are calculated without spin–orbit coupling, which would split Hf 5d."], "values": {"filled_shells": {"Ru 4d": {"electrons_per_atom": 7.5, "centre_eV": -2.01, "lower_mark_eV": -4.0, "upper_mark_eV": -0.5}, "Hf 5d": {"electrons_per_atom": 2.9, "centre_eV": -2.57, "lower_mark_eV": -5.1, "upper_mark_eV": -0.6}, "Al 3p": {"electrons_per_atom": 2.1, "centre_eV": -3.12, "lower_mark_eV": -5.0, "upper_mark_eV": -0.8}}, "states_at_the_fermi_level_per_eV_per_atom": 0.88, "mean_states_per_eV_per_atom_in_ranges_from_the_fermi_level": {"−1.5 to 0 eV": 1.3, "−0.3 to 0 eV": 1.13, "0 to 0.3 eV": 0.61, "0 to 1.5 eV": 0.17}, "shares_at_the_fermi_level_percent": {"Ru 4d": 59, "Hf 5d": 16, "Al 3p": 12, "the rest": 13}, "states_at_the_fermi_level_per_eV_per_atom_of_its_element": {"Ru 4d": 1.03, "Hf 5d": 0.56, "Al 3p": 0.42}}, "structure": {"cell": {"a": 6.23}, "sites": [["Ru", "8c", 0.25, 0.25, 0.25], ["Hf", "4a", 0, 0, 0], ["Al", "4b", 0.5, 0.5, 0.5]], "relaxed_in": "r²SCAN", "starting_structure": "a calculated one from the Materials Project"}, "ground_state": {"method": "r²SCAN", "program": "our DFT code", "energy_above_hull_meV_per_atom": 13, "magnetic_order": "none"}, "notes_on_the_results": {"notes": ["Within 1.5 eV of the Fermi level the density of states, per eV and atom and averaged over about 0.1 eV, is highest (1.76) at −1.15 eV. It stays above half of that from −1.83 to −0.63 eV, which reaches beyond those 1.5 eV. Unaveraged, it is under 0.002, as in a gap or a very light band, from about +1.13 to +1.33 eV."]}, "run_times": {"this_property": ["Our DFT code, r²SCAN single point with density of states (4 atoms, 10×10×10 k-mesh, 18×18×18 k-mesh for the density of states): 11 s on 4 vCPUs (AMD EPYC)."]}}